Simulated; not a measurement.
{"formula": "Zr2V3Mn", "space_group": "R-3m", "property": "plasma frequency and Fermi velocity", "method": {"name": "r²SCAN", "program": "The DFT code and BoltzTraP2 26.3.1", "known_error": "In our tests on 28 metals, its plasma frequencies missed the measured ones by 13% in the median and were mostly too high, most of all in the magnets Fe and FeSn, at 1.7 and 2.6 times the measured."}, "notes": ["BoltzTraP2 interpolated the bands from 1469 irreducible k-points. The sums over the Fermi surface are at 300 K, without spin–orbit coupling. The plasma frequency is Drude's, unscreened. All electrons are taken to have one mean free path λ, which isn't calculated. Correlations that make electrons heavier are left out.", "These are the figures of the magnetic order that is given, and can change much with that order.", "The remaining notes are on the crystal's structure and ground state.", "r²SCAN can give a metal moments that are too large, or that the real one lacks, and can choose the wrong order."], "values": {"plasma_frequency_eV": 3.09, "rms_fermi_velocity_1e5_m_per_s": 2.77, "resistivity_times_mean_free_path_1e-16_ohm_m2": 15.8, "lowest_plasma_frequency_eV": 2.89, "highest_plasma_frequency_eV": 3.19, "resistivity_times_mean_free_path_along_best_axis_1e-16_ohm_m2": 15.0, "resistivity_times_mean_free_path_along_worst_axis_1e-16_ohm_m2": 17.8, "spin_polarisation_of_current_percent": -5}, "structure": {"cell": {"a": 5.261, "c": 12.534}, "sites": [["Zr", "6c", 0, 0, 0.3749], ["V", "9d", 0.5, 0, 0.5], ["Mn", "3a", 0, 0, 0]], "relaxed_in": "r²SCAN", "starting_structure": "a calculated one from the Alexandria database"}, "ground_state": {"method": "r²SCAN", "program": "dft", "energy_above_hull_meV_per_atom": 13, "magnetic_order": "ferrimagnetic"}, "notes_on_the_results": {"notes": ["The plasma frequency is 3.19 eV in the ab plane and 2.89 along c, with a root mean square of 3.09.", "The resistivity times λ is 15.0 × 10⁻¹⁶ Ω m² in the ab plane and 17.8 along c, with a harmonic mean of 15.8.", "The mean plasma frequency is 2.13 eV for the majority spin and 2.24 eV for the minority spin, which add in squares. In these sums the two spins have 0.19 and 0.61 states per eV and atom, with root-mean-square velocities of 3.91 and 2.30 × 10⁵ m/s. With one relaxation time, the current's spin polarisation is 5%, in favour of the minority spin."]}, "run_times": {"this_property": ["r²SCAN single point with band energies, 8 runs (6 atoms, 1,024 k-points, spin-polarised): from 12 s (bands at 85 k-points) to 28 s (bands at 734 k-points) on 16 vCPUs (AMD EPYC), summing to 2.5 min.", "BoltzTraP2, band interpolation and Boltzmann transport, 4 runs (6 atoms, 13 bands): from 8 s (85 irreducible k-points) to 19 s (1,469 irreducible k-points) on 4 vCPUs (Intel Xeon), summing to 50 s.", "Together these used 43 vCPU-minutes."]}}